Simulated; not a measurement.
{"series": "surface segregation, as the strain changes (dopant: Si; its sublattice: cation sites; crystal: GaAs; face: (001)-c(4×4)β; cover: none)", "what_changes": "the strain", "about": "These values are gathered from the members' own records, and the series may have further members that aren't given here. A pair of members is compared in the methods that have both. The methods disagree on it if two put it in opposite orders, each by more than any stated margin, and it's otherwise too close to tell if one is within that margin. Signs are counted likewise. A percentage is null where the mean size is within the margin. Agreement between methods doesn't show that they're right.", "quantities": [{"quantity": "the segregation energy from a deep layer to the lowest site in the outermost layer of the atoms that it replaces, with any cover left in place, in eV", "methods_and_checks": ["Plane-wave PAW DFT on slabs in the DFT code, with no zero-point terms. The structures were relaxed with r²SCAN+rVV10, and any other method is a single point on those. This sort of step missed our check against measurements. Against 6 measured segregation enthalpies on Si(001) and Ge(001), r²SCAN+rVV10 was off by 0.29 eV on average (53% of their mean size), and too low in 4. On the same structures the error was 0.30 eV (53%) in HSE06-D3(BJ), 0.26 eV (47%) in rev-vdW-DF2, 0.28 eV (51%) in RPBE. Of 9 differences over 0.3 eV between those cases, r²SCAN+rVV10 had the right sign in 8, and was off by 0.39 eV (72%) on average. The references are all one laboratory's, from growth that may not have reached equilibrium, and no compound was checked. RPBE has no dispersion term, so can put a state that dispersion binds, as it does a large adsorbed molecule, far too high. The methods' agreement is therefore also counted without it. "], "members": [{"member": "strained by −3.0% in its plane", "note": "The program warned of one of its states in HSE06-D3(BJ).", "r²SCAN+rVV10": -0.83, "HSE06-D3(BJ)": -0.94, "rev-vdW-DF2": -0.67, "RPBE": -0.67}, {"member": "none", "note": "The program warned of one of its states in HSE06-D3(BJ).", "r²SCAN+rVV10": -0.82, "HSE06-D3(BJ)": -0.91, "rev-vdW-DF2": -0.67, "RPBE": -0.69}, {"member": "strained by +3.0% in its plane", "r²SCAN+rVV10": -0.71, "HSE06-D3(BJ)": -0.78, "rev-vdW-DF2": -0.53, "RPBE": -0.57}], "agreement": {"margin": 0.03, "all methods but RPBE": {"on_each_member's_sign": {"agree": 3, "disagree": 0}, "on_each_pair's_order": {"agree": 2, "disagree": 0, "too_close_to_tell": 1}}, "all methods": {"on_each_member's_sign": {"agree": 3, "disagree": 0}, "on_each_pair's_order": {"agree": 2, "disagree": 0, "too_close_to_tell": 1}}, "HSE06-D3(BJ) against r²SCAN+rVV10": {"on_each_member's_sign": {"agree": 3, "disagree": 0}, "on_each_pair's_order": {"agree": 2, "disagree": 0, "too_close_to_tell": 1}, "mean_difference": -0.09, "mean_absolute_difference_as_percent_of_the_mean_size": 11.4, "mean_absolute_difference_in_changes_between_members_as_percent_of_their_mean_size": 33.3}, "rev-vdW-DF2 against r²SCAN+rVV10": {"on_each_member's_sign": {"agree": 3, "disagree": 0}, "on_each_pair's_order": {"agree": 2, "disagree": 0, "too_close_to_tell": 1}, "mean_difference": 0.163, "mean_absolute_difference_as_percent_of_the_mean_size": 20.8, "mean_absolute_difference_in_changes_between_members_as_percent_of_their_mean_size": 25.0}, "RPBE against r²SCAN+rVV10": {"on_each_member's_sign": {"agree": 3, "disagree": 0}, "on_each_pair's_order": {"agree": 2, "disagree": 0, "too_close_to_tell": 1}, "mean_difference": 0.143, "mean_absolute_difference_as_percent_of_the_mean_size": 18.2, "mean_absolute_difference_in_changes_between_members_as_percent_of_their_mean_size": 25.0}}}, {"quantity": "the segregation energy from a deep layer to the lowest site in the second outermost layer of the atoms that it replaces, with any cover left in place, in eV", "methods_and_checks": ["Plane-wave PAW DFT on slabs in the DFT code, with no zero-point terms. The structures were relaxed with r²SCAN+rVV10, and any other method is a single point on those. This sort of step missed our check against measurements. Against 6 measured segregation enthalpies on Si(001) and Ge(001), r²SCAN+rVV10 was off by 0.29 eV on average (53% of their mean size), and too low in 4. On the same structures the error was 0.30 eV (53%) in HSE06-D3(BJ), 0.26 eV (47%) in rev-vdW-DF2, 0.28 eV (51%) in RPBE. Of 9 differences over 0.3 eV between those cases, r²SCAN+rVV10 had the right sign in 8, and was off by 0.39 eV (72%) on average. The references are all one laboratory's, from growth that may not have reached equilibrium, and no compound was checked. RPBE has no dispersion term, so can put a state that dispersion binds, as it does a large adsorbed molecule, far too high. The methods' agreement is therefore also counted without it. "], "members": [{"member": "strained by −3.0% in its plane", "note": "The program warned of one of its states in HSE06-D3(BJ).", "r²SCAN+rVV10": -0.36, "HSE06-D3(BJ)": -0.43, "rev-vdW-DF2": -0.29, "RPBE": -0.27}, {"member": "none", "note": "The program warned of one of its states in HSE06-D3(BJ).", "r²SCAN+rVV10": -0.32, "HSE06-D3(BJ)": -0.37, "rev-vdW-DF2": -0.26, "RPBE": -0.26}, {"member": "strained by +3.0% in its plane", "r²SCAN+rVV10": -0.2, "HSE06-D3(BJ)": -0.23, "rev-vdW-DF2": -0.11, "RPBE": -0.14}], "agreement": {"margin": 0.03, "all methods but RPBE": {"on_each_member's_sign": {"agree": 3, "disagree": 0}, "on_each_pair's_order": {"agree": 2, "disagree": 0, "too_close_to_tell": 1}}, "all methods": {"on_each_member's_sign": {"agree": 3, "disagree": 0}, "on_each_pair's_order": {"agree": 2, "disagree": 0, "too_close_to_tell": 1}}, "HSE06-D3(BJ) against r²SCAN+rVV10": {"on_each_member's_sign": {"agree": 3, "disagree": 0}, "on_each_pair's_order": {"agree": 3, "disagree": 0}, "mean_difference": -0.05, "mean_absolute_difference_as_percent_of_the_mean_size": 17.0, "mean_absolute_difference_in_changes_between_members_as_percent_of_their_mean_size": 25.0}, "rev-vdW-DF2 against r²SCAN+rVV10": {"on_each_member's_sign": {"agree": 3, "disagree": 0}, "on_each_pair's_order": {"agree": 2, "disagree": 0, "too_close_to_tell": 1}, "mean_difference": 0.0733, "mean_absolute_difference_as_percent_of_the_mean_size": 25.0, "mean_absolute_difference_in_changes_between_members_as_percent_of_their_mean_size": 18.8}, "RPBE against r²SCAN+rVV10": {"on_each_member's_sign": {"agree": 3, "disagree": 0}, "on_each_pair's_order": {"agree": 2, "disagree": 0, "too_close_to_tell": 1}, "mean_difference": 0.07, "mean_absolute_difference_as_percent_of_the_mean_size": 23.9, "mean_absolute_difference_in_changes_between_members_as_percent_of_their_mean_size": 18.7}}}]}